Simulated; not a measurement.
{"formula": "Ba4Bi2O", "space_group": "I4mm", "property": "point defect", "of": {"defect": "Sn on Bi's site", "site": ["Bi", "2a", 0, 0, 0.8023]}, "method": {"name": "r²SCAN+rVV10 supercell at one k-point, searched from several starting structures in PBEsol, corrected for its size, and set against HSE06's band edges", "program": "VASP 6.6.1, with our DFT code for the band edges and the permittivity, and pydefect 0.10.1 for the correction", "known_error": "Twenty-four acceptors' levels were 0.26 eV from measured ones on average, and mostly too deep; formation energies were 0.5 eV off for Schottky and Frenkel pairs, nearly all in halides, and a like calculation of neutral oxygen vacancies was 0.8 eV off."}, "notes": ["Charges from +3 to −1 were calculated, in a supercell of 56 atoms whose images lie 10.5 Å apart. There, at one mean-value k-point, away from Γ, VASP relaxed 19 defect structures with PBEsol, and then, with r²SCAN+rVV10, the best at each charge that the defect held. A relaxation stops, often at its first step in the second functional, once it is predicted to gain under 4 meV more in the first or 8 meV in the second, and that gain is counted. One that runs out of steps may have up to 50 meV left. The size correction (after Kumagai and Oba) uses a static permittivity of 19 to 24 by axis. Of two sites it is on the one that is lowest at a charge of −1, by 0.03 eV in PBEsol. Its other charges were started only there, and on another site its levels may differ.", "Only the nearest neighbours are listed, so longer bonds may be left out.", "The remaining notes are on the crystal's structure and ground state.", "The ground state's two gaps alone don't show whether spin–orbit coupling has inverted the bands.", "Without spin–orbit coupling, the gap in r²SCAN+rVV10 of a compound of Pb, Bi or Po can be far wider than the real one, as it is in PbTe and Bi₂Te₃.", "With spin–orbit coupling a gap in r²SCAN+rVV10 is usually too narrow, unless the bands are inverted, so it needn't be nearer the real one than the gap without."], "caution": "Some of these results are doubtful; see the notes after them.", "structure": {"cell": {"a": 5.26, "c": 18.766}, "sites": [["Ba", "2a", 0, 0, 0], ["Ba", "2a", 0, 0, 0.3436], ["Ba", "4b", 0, 0.5, 0.1632], ["Bi", "2a", 0, 0, 0.5276], ["Bi", "2a", 0, 0, 0.8023], ["O", "2a", 0, 0, 0.144]], "relaxed_in": "r²SCAN+rVV10", "starting_structure": "a calculated one from the Materials Project"}, "values": {"stable_charges": null, "transition_levels": null, "formation_energy_with_fermi_level_at_valence_band_top_eV": null, "formation_energy_with_fermi_level_in_mid_gap_eV": null}, "ground_state": {"method": "r²SCAN+rVV10", "program": "our DFT code", "energy_above_hull_meV_per_atom": 0, "magnetic_order": "none"}, "notes_on_the_results": {"notes": ["The band edges are HSE06's, by our DFT code, 1.1 eV apart. Aligned by the mean electrostatic potential, HSE06's valence-band top lies 0.18 eV below r²SCAN+rVV10's, and its conduction-band bottom 0.12 eV above r²SCAN+rVV10's, whose gap is 0.78 eV with the supercell's settings. These values leave out spin–orbit coupling, which narrows the ground state's gap by 0.52 eV. Unless it is said below, a deep level stays put while those edges move, so its depth changes by that edge's shift.", "The defect's levels aren't settled, since the perfect crystal itself may gain by the distortion that the defect sets off.", "What follows is what came out all the same, and none of it is settled. As the Fermi level rises through the gap, the defect's charge goes from 0 to −1. (0/−1) lies 0.37 eV above the valence-band top and 0.70 eV below the conduction-band bottom: its hole traps itself on a single Sn (one with 9 Ba neighbours). That comes from the closed shell's own orbital, counted from the band edge, which avoids the self-interaction that spreads such a carrier. This level moves with that edge, so HSE06's shift is no part of its depth. In our tests a carrier that spreads this far over its neighbours came out 0.2 to 0.3 eV too deep in a cell of the usual size.", "At a charge of −1, it has 9 Ba at 3.64 to 3.73 Å, where Bi had 9 Ba at 3.71 to 3.80 Å. At a charge of 0 the defect has the trapped hole. 47% of its orbital is on one Sn. The Sn's 9 bonds to Ba, of 3.64 to 3.73 Å, lengthen by between 0.02 and 0.09 Å.", "Formation energy, not settled: 0.62 eV with the Fermi level in mid-gap (0.78 eV at the valence-band top and 0.08 eV at the conduction-band bottom), under the conditions of growth that favour the defect most, with chemical potentials, counted from the elements at 0 K, of −1.05 eV for Sn and −2.04 eV for Bi, in equilibrium with solid BaSn from the Materials Project and solid Ba₃SnO from the Materials Project.", "At a charge of 0 the defect can capture an electron from the conduction-band bottom, which frees 0.70 eV. Its luminescence isn't settled, since its levels aren't, so these numbers are only for information. The atoms then move, by 2.6 amu^½ Å in mass-weighted distance, and give 0.19 eV to phonons, so the emission peaks at 0.51 eV. Of that relaxation, 0.09 eV is the correction for the cell's size, mostly for the ions' polarisation beyond it. The motion and its forces are only those within the cell. By the forces that set off that motion, the phonons' mean energy is 18 meV, and so the Huang–Rhys factor is 11. That makes the band 0.14 eV wide at half its height in the cold, and 0.24 eV at 300 K. The two states' parabolas cross 0.35 eV up, which is the classical barrier to capture without light. Any error in HSE06's gap passes into these energies."]}, "run_times": {"this_property": ["Our DFT code, r²SCAN single point, 2 runs (7 atoms): 6 s (36 k-points) and 18 s (147 k-points) on 4 vCPUs (Intel Xeon).", "Our DFT code, r²SCAN single point with band energies, 2 runs (7 atoms, 100 k-points): 8 s (bands at 3 k-points) and 15 s (bands at 59 k-points) on 4 vCPUs.", "Our DFT code, HSE06 single point with band energies (7 atoms, 75 k-points, bands at 1 k-point): 65 s on 16 vCPUs (AMD EPYC).", "Our DFT code, r²SCAN single point with band energies (7 atoms, 64 k-points, bands at 4 k-points): 9 s on 4 vCPUs (AMD EPYC).", "Our DFT code, r²SCAN DFPT Γ-point phonons, permittivity and Born charges with their ground state (7 atoms, 100 k-points, 600-point k-mesh for the density and further k-points of its own for the field's response): 52 s on 16 vCPUs (AMD EPYC).", "pydefect, finite-size charge corrections, 28 runs: 2 to 5 s each on 4 vCPUs, summing to 78 s.", "Its runs, timed or not, include those on the perfect crystal, and any on an element, but not those behind its hull of competing phases."]}}